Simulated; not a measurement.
{"formula": "V4MnRu5", "space_group": "P4/mmm", "property": "plasma frequency and Fermi velocity", "method": {"name": "r²SCAN", "program": "The DFT code and BoltzTraP2 26.3.1", "known_error": "In our tests on 28 metals, its plasma frequencies missed the measured ones by 13% in the median and were mostly too high, most of all in the magnets Fe and FeSn, at 1.7 and 2.6 times the measured."}, "notes": ["BoltzTraP2 interpolated the bands from 6446 irreducible k-points. The sums over the Fermi surface are at 300 K, without spin–orbit coupling. The plasma frequency is Drude's, unscreened. All electrons are taken to have one mean free path λ, which isn't calculated. Correlations that make electrons heavier are left out.", "These are the figures of the magnetic order that is given, and can change much with that order.", "The remaining notes are on the crystal's structure and ground state.", "r²SCAN can give a metal moments that are too large, or that the real one lacks, and can choose the wrong order."], "values": {"plasma_frequency_eV": 3.86, "rms_fermi_velocity_1e5_m_per_s": 3.21, "resistivity_times_mean_free_path_1e-16_ohm_m2": 11.9, "lowest_plasma_frequency_eV": 2.59, "highest_plasma_frequency_eV": 4.36, "resistivity_times_mean_free_path_along_best_axis_1e-16_ohm_m2": 9.11, "resistivity_times_mean_free_path_along_worst_axis_1e-16_ohm_m2": 30.4, "spin_polarisation_of_current_percent": 5}, "structure": {"cell": {"a": 2.998, "c": 15.02}, "sites": [["V", "2g", 0, 0, 0.1968], ["V", "2g", 0, 0, 0.3994], ["Mn", "1a", 0, 0, 0], ["Ru", "1d", 0.5, 0.5, 0.5], ["Ru", "2h", 0.5, 0.5, 0.1079], ["Ru", "2h", 0.5, 0.5, 0.3028]], "relaxed_in": "r²SCAN", "starting_structure": "a calculated one from the Alexandria database"}, "ground_state": {"method": "r²SCAN", "program": "dft", "energy_above_hull_meV_per_atom": 13, "magnetic_order": "ferromagnetic"}, "notes_on_the_results": {"notes": ["The plasma frequency is 4.36 eV in the ab plane and 2.59 along c, with a root mean square of 3.86.", "The resistivity times λ is 9.11 × 10⁻¹⁶ Ω m² in the ab plane and 30.4 along c, with a harmonic mean of 11.9.", "The mean plasma frequency is 2.80 eV for the majority spin and 2.65 eV for the minority spin, which add in squares. In these sums the two spins have 0.58 and 0.17 states per eV and atom, with root-mean-square velocities of 2.65 and 4.62 × 10⁵ m/s. With one relaxation time, the current's spin polarisation is 5%, in favour of the majority spin."]}, "run_times": {"this_property": ["r²SCAN single point with band energies, 31 runs (10 atoms, 1,152 k-points, spin-polarised): from 20 s (bands at 70 k-points) to 54 s (bands at 460 k-points) on 16 vCPUs (AMD EPYC), summing to 21 min.", "BoltzTraP2, band interpolation and Boltzmann transport, 5 runs (10 atoms): from 7 s (24 bands, 70 irreducible k-points) to 76 s (25 bands, 2,484 irreducible k-points) on 4 vCPUs (AMD EPYC), summing to 2.0 min.", "BoltzTraP2, band interpolation and Boltzmann transport (10 atoms, 25 bands, 6,446 irreducible k-points): 4.8 min on 32 vCPUs (AMD EPYC).", "Together these used 8.4 vCPU-hours."]}}